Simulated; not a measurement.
{"title": "On LaF₃(0001), HI hands one I to one La atom, and leaves with one of the surface's halogen atoms", "sort": "barrier of a ligand exchange", "process": "A model of a step in thermal atomic layer etching. Materials and reagents are varied systematically, so this pair needn't be a known or workable etch.", "equation": "F* + HI → I* + HF", "notation": "A star marks what is bound to the surface. Each gas is the one written molecule, though some would condense or form dimers, as those of Al and Ga do strongly.", "surface": "LaF₃(0001). The reacting atom is one of the top La atoms, chosen for its low coordination. It starts with 9 F as neighbours, of which no F is terminal. Only paths that hand the ligand to that atom were searched.", "series": [{"series": "On fluorides and fluorinated surfaces, HI hands one I to a metal atom, and leaves with one of the surface's halogen atoms", "what_changes": "the surface", "here": "LaF₃(0001)"}, {"series": "On LaF₃(0001), a reagent hands one I to one La atom, and leaves with one of the surface's halogen atoms", "what_changes": "the reagent", "here": "HI"}, {"series": "On LaF₃(0001), HL hands one L to one La atom, and leaves with one of the surface's halogen atoms", "what_changes": "the ligand L", "here": "I"}], "method": {"slab": "The slab was cut from the crystal, at r²SCAN+rVV10's lattice, as a stoichiometric and nonpolar one whose ending the learned potential PET-MAD chose. Both its sides were relaxed in r²SCAN+rVV10 before its lowest atoms were held. For this record DFT relaxed all but the 24 held atoms of the slab's 108 (La₂₇F₈₁), in a periodic cell of 12.39 by 12.39 Å at 60° (1.33 nm²) that is 25 Å high.", "dft": "Plane-wave PAW DFT, with a cutoff of 570 eV (around which the plane waves fade out), the Γ point alone, Gaussian smearing of 0.02 eV and a dipole correction. Each gas is one molecule in a box, at the same cutoff. Structures were converged on r²SCAN+rVV10's own forces, to 0.03 eV/Å unless a doubt says otherwise, by our optimiser, in which a learned potential only chooses the next point. Each energy is then a single point with a search for lower electronic states, magnetic ones included. The values in HSE06-D3(BJ), rev-vdW-DF2, RPBE and ωB97M-V are such single points on r²SCAN+rVV10's structures, and not those methods' own minima or saddles. RPBE has no dispersion term, so can put a state that dispersion binds, as it does a large adsorbed molecule, far too high.", "search": "Paths were searched with the potential PET-MAD (PET-MAD-S 1.6, learned from r²SCAN without spin), with D3(BJ) added. From 16 choices of reacting atoms it relaxed 198 poses with the bonds half made, tried to climb from 35 of them to saddles, and drove the bonds from 20 other starts, and found 34 paths, repeats included. The choices were of these sorts: H goes to a bridging F of the same La atom; H goes to a bridging F that isn't bonded to that La atom. 3 of the lowest paths were then tried in DFT. The record gives one that runs downhill from the gas if there is one, and otherwise the lowest, preferring those without side reactions. Each saddle has a negative curvature in DFT, and was followed down on both sides. A lower path, or another reaction altogether, may exist. Any barrier between the gas and the path's start wasn't searched for in DFT. Where a path's products lie above its saddle, it was ranked mostly by their energy in the potential. The potential also searched for deeper bound states, from about 30 starts in which the ligand had already passed.", "zero_point_terms": "They are harmonic, from the vibrations of 6 atoms at and around the reacting bonds, with all the others held.", "warnings": "The optimiser's points go through the program's interface for dynamics, which can warn of a trajectory's energy whenever the search jumps to an unrelated structure. A real change of electronic state at a given structure shows against its single point, and is then listed as a doubt."}, "known_errors": ["This sort missed our check against the temperatures at which chlorosilanes begin to exchange Cl for F on fluoride powders, which tests only an order. Over 14 cases, the path's highest point over the free reagent in r²SCAN+rVV10 put 16 of 22 like pairs (73%) in the measured order, where the mark was 75% and chance gives 50%. No other reagent or sort of surface was tested. Si(CH₃)₄, which doesn't react, lay above SiCl₄ on 5 of the 5 fluorides that have both values, where the mark was 5 of 6. No single step's measured barrier was found.", "A search with twice the effort and another seed led DFT to a highest saddle or a product over 0.1 eV lower in 8 of 28 repeated cases (by up to 1.19 eV), and to another sort of outcome in 3. On bare oxides alone, it found a lower one in 4 of 7. A finer k-mesh changed 14 cases' energies by 0.003 eV on average (0.4% of their mean size), and by at most 0.01.", "Molecules and crystals passed our check of the changes between like cases, against measured or tabulated enthalpies, which include the vibrations that these energies lack. r²SCAN+rVV10's mean errors, with their shares of the enthalpies' mean size, were 0.17 eV (5%) for 19 sublimations of halides, 0.10 eV (9%) for 13 gaseous dimers and adducts, 0.31 eV (33%) for 9 gas reactions that each exchange two to four F for Cl (half of it from InF₃ alone) and 0.33 eV (35%) for 4 reactions that form gaseous acetylacetonates. In the first two groups its values mostly lie above the enthalpies. On r²SCAN+rVV10's structures the four shares were 4, 8, 50 and 52% in HSE06-D3(BJ); 11, 10, 39 and 46% in rev-vdW-DF2; 43, 42, 41 and 53% in RPBE; 4, 5, 35 and 24% in ωB97M-V.", "Energies are electronic ones, extrapolated to no smearing, with no zero-point, thermal or entropy terms and no spin–orbit coupling. They hold for this slab and coverage, and the slab's size wasn't varied for this case."], "doubts": ["Some of these results are doubtful; see the notes after them."], "reacting_bonds": {"site_and_mechanism": "H goes to a bridging F that isn't bonded to that La atom", "bonds_to_form": ["I110–La27", "H109–F97"], "bonds_to_break": ["H109–I110"]}, "outcome": "One saddle was found on the path. This path's largest rise is from the path's end to the products apart. Off this path, a larger rise is the leaving molecule's desorption (with any later settling of the surface), after the exchange, from the most strongly bound state that a separate search found.", "values": [{"quantity": "barrier", "definition": "The energy of the saddle less that of the path's start.", "eV": {"r²SCAN+rVV10": 0.02, "HSE06-D3(BJ)": 0.01, "rev-vdW-DF2": 0.06, "RPBE": 0.1, "ωB97M-V": -0.01}, "agreement": "The slab's 4 methods with dispersion lie on both sides of zero, and span 0.07 eV.", "zero_point_term_to_add_eV": {"r²SCAN+rVV10": 0.04}}, {"quantity": "saddle's energy from the gas", "definition": "The energy of the saddle less that of the reactants apart. It's negative where the saddle lies below the gas's level.", "eV": {"r²SCAN+rVV10": -0.36, "HSE06-D3(BJ)": -0.46, "rev-vdW-DF2": -0.2, "RPBE": 0.3, "ωB97M-V": -0.29}, "agreement": "The slab's 4 methods with dispersion agree on the sign, and span 0.26 eV, or 72% of r²SCAN+rVV10's value. RPBE, without dispersion, has the opposite sign to r²SCAN+rVV10.", "zero_point_term_to_add_eV": {"r²SCAN+rVV10": 0.08}}, {"quantity": "reverse barrier", "definition": "The energy of the saddle less that of the path's end.", "eV": {"r²SCAN+rVV10": 0.35, "HSE06-D3(BJ)": 0.43, "rev-vdW-DF2": 0.31, "RPBE": 0.32, "ωB97M-V": 0.43}, "agreement": "The slab's 4 methods with dispersion span 0.12 eV, or 34% of r²SCAN+rVV10's value.", "zero_point_term_to_add_eV": {"r²SCAN+rVV10": -0.06}}, {"quantity": "largest rise", "definition": "Each method's own largest rise from one state to a later one, between the reactants and the products, among the path's states that it calculated. In r²SCAN+rVV10 it's from the path's end to the products apart.", "eV": {"r²SCAN+rVV10": 0.56, "HSE06-D3(BJ)": 0.46, "rev-vdW-DF2": 0.46, "RPBE": 0.3, "ωB97M-V": 0.49}, "agreement": "The slab's 4 methods with dispersion span 0.10 eV, or 18% of r²SCAN+rVV10's value.", "zero_point_term_to_add_eV": {"r²SCAN+rVV10": -0.06}}, {"quantity": "adsorption energy", "definition": "The energy of the path's start less that of the reactants apart. It's negative where the gas binds, before it reacts. Only places near the reacting sites were searched.", "eV": {"r²SCAN+rVV10": -0.38, "HSE06-D3(BJ)": -0.47, "rev-vdW-DF2": -0.25, "RPBE": 0.2, "ωB97M-V": -0.28}, "agreement": "The slab's 4 methods with dispersion agree on the sign, and span 0.22 eV, or 58% of r²SCAN+rVV10's value. RPBE, without dispersion, has the opposite sign to r²SCAN+rVV10.", "zero_point_term_to_add_eV": {"r²SCAN+rVV10": 0.03}}, {"quantity": "reaction energy", "definition": "The energy of the products apart less that of the reactants apart. It's negative where the step releases energy. The surface after was relaxed from this path's end, and may not be in its lowest form.", "eV": {"r²SCAN+rVV10": -0.15, "HSE06-D3(BJ)": -0.43, "rev-vdW-DF2": -0.05, "RPBE": 0.17, "ωB97M-V": -0.23}, "agreement": "The slab's 4 methods with dispersion agree on the sign, and span 0.38 eV, at least twice the size of r²SCAN+rVV10's value. RPBE, without dispersion, has the opposite sign to r²SCAN+rVV10.", "zero_point_term_to_add_eV": {"r²SCAN+rVV10": 0.08}}, {"quantity": "reaction energy before anything leaves", "definition": "The energy of the path's end less that of the reactants apart.", "eV": {"r²SCAN+rVV10": -0.71, "HSE06-D3(BJ)": -0.89, "rev-vdW-DF2": -0.51, "RPBE": -0.01, "ωB97M-V": -0.72}, "agreement": "The slab's 4 methods with dispersion agree on the sign, and span 0.38 eV, or 54% of r²SCAN+rVV10's value.", "zero_point_term_to_add_eV": {"r²SCAN+rVV10": 0.13}}, {"quantity": "desorption energy of what leaves", "definition": "The energy of the products apart less that of the path's end. It includes the surface's relaxation afterwards, and no barrier to it was searched for.", "eV": {"r²SCAN+rVV10": 0.56, "HSE06-D3(BJ)": 0.46, "rev-vdW-DF2": 0.46, "RPBE": 0.19, "ωB97M-V": 0.49}, "agreement": "The slab's 4 methods with dispersion agree on the sign, and span 0.10 eV, or 18% of r²SCAN+rVV10's value. RPBE, without dispersion, has the same sign as r²SCAN+rVV10.", "zero_point_term_to_add_eV": {"r²SCAN+rVV10": -0.06}}, {"quantity": "energy of the deepest bound state that a separate search found", "definition": "From the reactants apart. The potential proposed it, and DFT relaxed it. The way into it wasn't calculated. In it the exchange is done, and the molecule that is to leave is still adsorbed. It has the bonds La5–I110 3.46, La7–F97 2.59, La7–H109 2.64, La22–I110 3.30, La27–I110 3.44 and F97–H109 0.97 Å.", "eV": {"r²SCAN+rVV10": -0.82, "HSE06-D3(BJ)": -1.01, "rev-vdW-DF2": -0.62, "RPBE": -0.09, "ωB97M-V": -0.84}, "agreement": "The slab's 4 methods with dispersion agree on the sign, and span 0.39 eV, or 48% of r²SCAN+rVV10's value. RPBE, without dispersion, has the same sign as r²SCAN+rVV10."}, {"quantity": "rise from that state", "definition": "The energy of the leaving gas and the surface after the step, less that state's. It is the leaving molecule's desorption (with any later settling of the surface), after the exchange, from the most strongly bound state that a separate search found. It matters only if the molecule reaches that state. The other values count from the path's own states.", "eV": {"r²SCAN+rVV10": 0.67, "HSE06-D3(BJ)": 0.59, "rev-vdW-DF2": 0.57, "RPBE": 0.26, "ωB97M-V": 0.61}, "agreement": "The slab's 4 methods with dispersion span 0.10 eV, or 15% of r²SCAN+rVV10's value."}], "rate_constants": {"about": "log₁₀ of rates in s⁻¹ over one saddle at one site, by harmonic transition-state theory. Each takes its method's energies, and r²SCAN+rVV10's quantum vibrations of the atoms that the zero-point terms cover, with those under 50 cm⁻¹ raised to that. The spread is that of the methods with dispersion. It isn't the whole error, since tunnelling, other paths, anharmonic motion and the other atoms' entropy are left out. None is given where a barrier is too low for the theory, or from a molecule that the method binds by under 3kT. They haven't been checked against measurements, and aren't rates of growth or etching.", "tables": [{"of": "From the gas over the saddle. It's for a free site and an ideal gas at 1 Torr, and holds while adsorbed molecules mostly desorb again. None is given where they would mostly fill the site. The products lie above this saddle, so the whole step can be far slower.", "rates": [{"celsius": 150, "log10_per_second": {"r²SCAN+rVV10": null, "HSE06-D3(BJ)": null, "rev-vdW-DF2": 3.4, "RPBE": -2.5, "ωB97M-V": 4.5}}, {"celsius": 250, "log10_per_second": {"r²SCAN+rVV10": null, "HSE06-D3(BJ)": null, "rev-vdW-DF2": 3.2, "RPBE": -1.6, "ωB97M-V": 4.0}}, {"celsius": 350, "log10_per_second": {"r²SCAN+rVV10": 4.3, "HSE06-D3(BJ)": null, "rev-vdW-DF2": 3.0, "RPBE": -1.1, "ωB97M-V": 3.7}}]}, {"of": "From the path's start over the saddle. The molecule can desorb instead, so this doesn't rank gases by how readily they react. The products lie above this saddle, so the whole step can be far slower.", "rates": [{"celsius": 150, "log10_per_second": {"r²SCAN+rVV10": 11.5, "HSE06-D3(BJ)": 11.6, "rev-vdW-DF2": 11.0, "RPBE": null, "ωB97M-V": 11.9}, "spread_in_decades": 0.9}, {"celsius": 250, "log10_per_second": {"r²SCAN+rVV10": 11.6, "HSE06-D3(BJ)": 11.7, "rev-vdW-DF2": 11.3, "RPBE": null, "ωB97M-V": 11.9}, "spread_in_decades": 0.6}, {"celsius": 350, "log10_per_second": {"r²SCAN+rVV10": 11.7, "HSE06-D3(BJ)": 11.8, "rev-vdW-DF2": 11.4, "RPBE": null, "ωB97M-V": 12.0}, "spread_in_decades": 0.6}]}, {"of": "Backwards from the path's end over the saddle. The molecule can desorb instead, so this doesn't rank gases by how readily they react.", "rates": [{"celsius": 150, "log10_per_second": {"r²SCAN+rVV10": 8.5, "HSE06-D3(BJ)": 7.5, "rev-vdW-DF2": 8.9, "RPBE": 8.8, "ωB97M-V": 7.5}, "spread_in_decades": 1.4}, {"celsius": 250, "log10_per_second": {"r²SCAN+rVV10": 9.1, "HSE06-D3(BJ)": 8.3, "rev-vdW-DF2": 9.4, "RPBE": null, "ωB97M-V": 8.3}, "spread_in_decades": 1.1}, {"celsius": 350, "log10_per_second": {"r²SCAN+rVV10": 9.5, "HSE06-D3(BJ)": 8.8, "rev-vdW-DF2": 9.8, "RPBE": null, "ωB97M-V": 8.9}, "spread_in_decades": 1.0}]}]}, "notes": ["The potential also found a route to the products apart with no saddle, whose top it puts at -0.3 eV, so the gas may be able to leave without crossing this one.", "The bond H109–F97 is already made at the path's start, so the reagent is chemically bound there, and any barrier to that bond's forming is unknown."], "states": {"about": "All of these are r²SCAN+rVV10's, unless a key names another method. An atom's number is its place in the cell, and a bonded neighbour is any atom within about 1.3 times the sum of the covalent radii, which at a saddle can be a mere contact. Energies count from the surface before the step, with any arriving gas far away. An imaginary wavenumber is from DFT's curvature along a direction that the optimiser's model gave, so its size is a lower limit. Stiff vibrations are the harmonic ones above 1300 cm⁻¹, of the atoms around the reacting bonds alone. A slab's gap and edges are those of the whole thin slab at its k-points, surface states and underside included, so they aren't the material's own. Where a molecule has no bound empty level, its LUMO is a state of its box. The dipole is the whole cell's, and is positive where its positive end is on top.", "in_order": [{"state": "the surface before the step", "is": "a minimum", "bonded_neighbours_Å": {"La27": "9 F at 2.37 to 2.97", "F97": "La22 2.37, La5 2.42"}, "bader_charges_e": {"La27": 2.39, "F97": -0.79}, "gap_eV": {"r²SCAN+rVV10": 6.93, "HSE06-D3(BJ)": 9.03}, "band_edges_from_the_vacuum_eV": {"r²SCAN+rVV10": {"highest_filled": -8.97, "lowest_empty": -2.04}, "HSE06-D3(BJ)": {"highest_filled": -10.03, "lowest_empty": -1.0}}, "dipole_e_Å": 0.01}, {"state": "the arriving gas", "is": "a molecule of HI", "lengths_Å": {"H109–I110": 1.61}, "stiff_vibrations_per_cm": [2320], "bonded_neighbours_Å": {"H109": "I110 1.61", "I110": "H109 1.61"}, "bader_charges_e": {"H109": -0.06, "I110": 0.06}, "homo_lumo_gap_eV": {"r²SCAN+rVV10": 5.61, "HSE06-D3(BJ)": 6.19}}, {"state": "the path's start", "is": "a minimum", "energy_eV": -0.38, "lengths_Å": {"I110–La27": 3.42, "H109–F97": 1.16, "H109–I110": 1.87}, "bonded_neighbours_Å": {"La27": "9 F at 2.37 to 2.99, I110 3.42", "F97": "H109 1.16, La22 2.58, La5 2.58", "H109": "F97 1.16, I110 1.87", "I110": "H109 1.87, La27 3.42"}, "bader_charges_e": {"La27": 2.36, "F97": -0.76, "H109": 0.46, "I110": -0.48, "sum over the atoms from the gas": -0.03}, "gap_eV": {"r²SCAN+rVV10": 3.99, "HSE06-D3(BJ)": 5.66}, "dipole_e_Å": -0.31, "other_bonds_since_the_reactants": "La5–F93, La7–F91 and La16–F92 formed"}, {"state": "the saddle", "is": "a saddle", "energy_eV": -0.36, "lengths_Å": {"I110–La27": 3.43, "H109–F97": 1.05, "H109–I110": 1.99}, "angles_deg": {"H109–I110–La27": 79, "I110–H109–F97": 166}, "imaginary_wavenumber_per_cm": 18, "stiff_vibrations_per_cm": [1883], "bonded_neighbours_Å": {"La27": "8 F at 2.38 to 2.60, I110 3.43", "F97": "H109 1.05, La5 2.55, La22 2.77", "H109": "F97 1.05, I110 1.99", "I110": "H109 1.99, La27 3.43"}, "bader_charges_e": {"La27": 2.35, "F97": -0.77, "H109": 0.57, "I110": -0.59}, "gap_eV": {"r²SCAN+rVV10": 4.01, "HSE06-D3(BJ)": 5.78}, "dipole_e_Å": -0.28, "other_bonds_since_the_reactants": "La5–F93, La7–F91 and La16–F92 formed"}, {"state": "the path's end", "is": "a minimum", "energy_eV": -0.71, "lengths_Å": {"I110–La27": 3.5, "H109–F97": 0.95, "H109–I110": 2.38}, "stiff_vibrations_per_cm": [3432], "bonded_neighbours_Å": {"La27": "8 F at 2.40 to 2.64, I110 3.50", "F97": "H109 0.95, La5 2.63", "H109": "F97 0.95", "I110": "La22 3.33, La27 3.50, La5 3.69"}, "bader_charges_e": {"La27": 2.36, "F97": -0.75, "H109": 0.7, "I110": -0.66}, "gap_eV": {"r²SCAN+rVV10": 4.97, "HSE06-D3(BJ)": 6.54}, "dipole_e_Å": -0.18, "other_bonds_since_the_reactants": "La5–I110 and La22–I110 formed, and La22–F97 parted"}, {"state": "the surface after the step", "is": "a minimum", "lengths_Å": {"I110–La27": 3.46}, "bonded_neighbours_Å": {"La27": "8 F at 2.40 to 2.66, I110 3.46", "I110": "La22 3.30, La27 3.46, La5 3.47"}, "bader_charges_e": {"La27": 2.36, "I110": -0.67}, "gap_eV": {"r²SCAN+rVV10": 4.69, "HSE06-D3(BJ)": 6.27}, "band_edges_from_the_vacuum_eV": {"r²SCAN+rVV10": {"highest_filled": -7.14, "lowest_empty": -2.44}, "HSE06-D3(BJ)": {"highest_filled": -7.57, "lowest_empty": -1.3}}, "dipole_e_Å": -0.23, "other_bonds_since_the_reactants": "La5–I110 and La22–I110 formed"}, {"state": "the leaving gas", "is": "a molecule of HF", "lengths_Å": {"H109–F97": 0.92}, "stiff_vibrations_per_cm": [4093], "bonded_neighbours_Å": {"F97": "H109 0.92", "H109": "F97 0.92"}, "bader_charges_e": {"F97": -0.72, "H109": 0.72}, "homo_lumo_gap_eV": {"r²SCAN+rVV10": 9.74, "HSE06-D3(BJ)": 10.74}}]}, "structures": {"about": "Positions in Å of the reacting groups and the atoms that hold them, with the vacuum along +z. The minima and saddles are r²SCAN+rVV10's. The slab is periodic in its plane, so two bonded atoms may be printed a cell apart.", "the path's start": "La5 1.99 5.90 14.46; La22 6.09 6.08 14.45; La27 4.11 2.17 14.59; F97 4.06 5.64 15.97; H109 4.18 4.79 16.76; I110 4.49 3.27 17.80", "the saddle": "La5 1.94 5.91 14.45; La22 6.10 6.06 14.47; La27 4.11 2.20 14.58; F97 3.88 5.88 16.11; H109 4.20 5.10 16.74; I110 5.11 3.54 17.56", "the path's end": "La5 2.06 6.02 14.50; La22 6.33 6.08 14.47; La27 4.04 2.33 14.50; F97 1.44 5.75 17.03; H109 2.29 5.50 17.37; I110 4.53 4.78 16.95", "the deeper bound state": "La5 2.07 5.99 14.47; La7 6.20 -1.06 14.49; La22 6.32 6.07 14.48; La27 4.04 2.34 14.52; F75 4.27 2.14 12.10; F83 3.79 4.50 13.36; F84 1.85 1.41 13.28; F85 4.19 0.04 13.77; F86 1.90 3.57 14.98; F87 6.19 3.61 14.17; F97 6.11 -1.48 17.05; F98 5.91 1.22 15.54; F99 2.57 0.87 15.72; H109 5.17 -1.60 16.86; I110 4.34 4.87 16.83"}, "notes_on_the_results": {"doubts": ["By the path's start, La16–F92 formed too. The equation doesn't show that, and the energies include it.", "At the saddle none of the step's own bonds is clearly forming or breaking: each is either well beyond a bond's length or little changed by the unstable mode, in which I110 moves most. So it's either a very loose saddle or that of another motion on the way, such as a group's turning. Values that rest on it are this path's, and a better path may lie lower."]}, "run_times": ["search for a molecule's low forms with the learned potential OrbMol-v2, 2 runs (2 atoms): 9 to 16 s each on 8 vCPUs (AMD EPYC).", "search for the step's paths with the learned potential PET-MAD and D3(BJ) (110 atoms): 5,298 s on 16 vCPUs (AMD EPYC).", "r²SCAN+rVV10 relaxation, with the learned potential PET-MAD choosing the steps, 12 runs (108 to 110 atoms): 36 to 238 s each on 16 vCPUs (AMD EPYC, Intel Xeon).", "r²SCAN+rVV10 single point, with a search for lower electronic states, 15 runs (108 to 110 atoms): 53 to 156 s each on 16 vCPUs (AMD EPYC, AMD EPYC 9755, Intel Xeon, Intel Xeon 6975P-C).", "r²SCAN+rVV10 relaxation of a molecule in the DFT code, with the learned potential PET-MAD choosing the steps, 3 runs (2 atoms): 15 to 21 s each on 8 vCPUs (AMD EPYC, Intel Xeon).", "r²SCAN+rVV10 single point of a molecule in the DFT code, with a search for lower electronic states, 5 runs (2 atoms): 14 to 56 s each on 8 vCPUs (AMD EPYC, Intel Xeon).", "r²SCAN+rVV10 search for saddles and their ends in the DFT code, with the learned potential PET-MAD choosing the steps (110 atoms): 1,853 s on 16 vCPUs (Intel Xeon).", "rev-vdW-DF2 single point of a molecule in the DFT code, with a search for lower electronic states, 4 runs (2 atoms): 14 to 21 s each on 8 vCPUs (AMD EPYC).", "RPBE single point of a molecule in the DFT code, with a search for lower electronic states, 4 runs (2 atoms): 8 to 11 s each on 8 vCPUs (AMD EPYC).", "HSE06-D3(BJ) single point of a molecule in the DFT code, with a search for lower electronic states, 4 runs (2 atoms): 13 to 23 s each on 8 vCPUs (AMD EPYC, Intel Xeon).", "ωB97M-V single point of a molecule in the DFT code, with a search for lower electronic states, 4 runs (2 atoms): 36 to 90 s each on 8 vCPUs (AMD EPYC).", "rev-vdW-DF2 single point, with a search for lower electronic states, 4 runs (108 to 110 atoms): 46 to 77 s each on 16 vCPUs (AMD EPYC, Intel Xeon).", "RPBE single point, with a search for lower electronic states, 4 runs (108 to 110 atoms): 44 to 92 s each on 16 vCPUs (AMD EPYC, Intel Xeon).", "HSE06-D3(BJ) single point, with a search for lower electronic states (108 atoms): 12 s on one H200.", "ωB97M-V single point, with a search for lower electronic states, 2 runs (108 atoms): 23 to 36 s each on one H200.", "rev-vdW-DF2 single points on 4 structures in the DFT code, with a search for lower electronic states (110 atoms): 664 s on 16 vCPUs (Intel Xeon Platinum 8259CL).", "RPBE single points on 4 structures in the DFT code, with a search for lower electronic states (110 atoms): 280 s on 16 vCPUs (Intel Xeon).", "HSE06-D3(BJ) single points on 4 structures in the DFT code, with a search for lower electronic states (110 atoms): 58 s on one H100.", "ωB97M-V single points on 4 structures in the DFT code, with a search for lower electronic states (110 atoms): 135 s on one H100.", "r²SCAN+rVV10 force constants by finite differences in the DFT code, 5 runs (108 to 110 atoms): 306 to 638 s each on 16 vCPUs (AMD EPYC 9755, Intel Xeon).", "r²SCAN+rVV10 force constants by finite differences in the DFT code, 2 runs (2 atoms): 35 to 41 s each on 8 vCPUs (AMD EPYC).", "search for bound states with the learned potential PET-MAD and D3(BJ) (110 atoms): 247 s on 16 vCPUs (AMD EPYC).", "HSE06-D3(BJ) single point, with a search for lower electronic states, 2 runs (108 to 110 atoms): 15 to 17 s each on one H100.", "ωB97M-V single point, with a search for lower electronic states (110 atoms): 37 s on one H100.", "search for low forms with the learned potential PET-MAD and D3(BJ) (108 atoms): 1,310 s on 16 vCPUs (AMD EPYC).", "HSE06-D3(BJ) single point, with a search for lower electronic states (108 atoms): 634 s on 16 vCPUs (Intel Xeon).", "ωB97M-V single point, with a search for lower electronic states (108 atoms): 2,226 s on 16 vCPUs (Intel Xeon).", "r²SCAN+rVV10 relaxation of a molecule in the DFT code, with the learned potential OrbMol-v2 choosing the steps, 2 runs (2 atoms): 12 s each on 16 vCPUs (AMD EPYC)."]}